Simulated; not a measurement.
{"formula": "BiInBr6", "space_group": "C2", "property": "orbital make-up of the electronic states", "method": {"name": "r²SCAN+rVV10, with Löwdin's projections of the states", "program": "our DFT code", "known_error": "In our tests on 61 crystals, our DFT code and VASP agreed within 0.05 eV on a centre and 1 point on a share nine times in ten, but another choice of orbitals often changes a share by 10 to 60% of itself, and typically moves a centre by 0.1 eV, or by 0.3 for an early metal's d and 0.7 for a metal's p."}, "notes": ["Our DFT code projects the states on free atoms' orbitals, made orthogonal by Löwdin's method, and our own script averages over energy, so counts and shares are approximate.", "A shell's centre is the mean energy of the middle 80% of its filled states, over all its element's atoms, and its marks are the means around their 10% and 90% points. Its count includes its share of the bonds, so a formally empty shell has one too.", "Energies are from the valence-band top, and states are counted down to −17 eV. A shell may have gaps between its marks, so its centre is a mean and needn't be a level. Weight in a distant band can pull a mark far out, and the centre too.", "The shares of the highest filled and the lowest empty state are means over any states that are degenerate with them. Those within 0.3 eV can differ, since a flatter band nearby can outweigh that state.", "The rest of the states lies in shells that aren't named, such as most elements' outer s, or in no orbital, as between the atoms.", "These states are calculated without spin–orbit coupling, which would split Bi 6p, Br 4p and In 5p.", "The remaining notes are on the crystal's structure and ground state.", "Without spin–orbit coupling, the gap in r²SCAN+rVV10 of a compound of Pb, Bi or Po can be far wider than the real one, as it is in PbTe and Bi₂Te₃.", "With spin–orbit coupling a gap in r²SCAN+rVV10 is usually too narrow, so it needn't be nearer the real one than the gap without."], "caution": "The crystal's structure or ground state is in some doubt; see the notes after the results.", "structure": {"cell": {"a": 6.952, "b": 12.061, "c": 6.727, "beta": 109.81}, "sites": [["Bi", "2a", 0, 0, 0], ["In", "2a", 0, 0.3324, 0], ["Br", "4c", 0.2338, 0.332, 0.7533], ["Br", "4c", 0.2371, 0.176, 0.2549], ["Br", "4c", 0.2389, 0.4893, 0.2514]], "relaxed_in": "r²SCAN+rVV10", "starting_structure": "a calculated one from the Open Quantum Materials Database"}, "values": {"filled_shells": {"Bi 6s": {"electrons_per_atom": 2.0, "centre_eV": -9.22, "lower_mark_eV": -12.2, "upper_mark_eV": -2.4}, "Bi 6p": {"electrons_per_atom": 2.0, "centre_eV": null, "lower_mark_eV": null, "upper_mark_eV": -2.0}, "In 5s": {"electrons_per_atom": 0.9, "centre_eV": -5.78, "lower_mark_eV": -13.9, "upper_mark_eV": -4.9}, "In 5p": {"electrons_per_atom": 1.5, "centre_eV": null, "lower_mark_eV": null, "upper_mark_eV": -2.1}, "Br 4p": {"electrons_per_atom": 5.3, "centre_eV": -1.57, "lower_mark_eV": -3.6, "upper_mark_eV": -0.5}}, "shares_within_0.3_eV_of_the_valence_band_top_percent": {"Br 4p": 88, "Bi 6s": 11, "the rest": 1}, "shares_within_0.3_eV_of_the_conduction_band_bottom_percent": {"In 5s": 47, "Br 4p": 41, "Bi 6p": 6, "In 5p": 1, "the rest": 6}, "shares_of_the_highest_filled_state_percent": {"Br 4p": 88, "Bi 6s": 11, "the rest": 1}, "shares_of_the_lowest_empty_state_percent": {"In 5s": 44, "Br 4p": 39, "Bi 6p": 10, "In 5p": 1, "the rest": 6}}, "ground_state": {"method": "r²SCAN+rVV10", "program": "our DFT code", "energy_above_hull_meV_per_atom": 4, "magnetic_order": "none"}, "notes_on_the_results": {"notes": ["Part of Bi 6p lies far down, among the s bands, which pull its lower mark down to −11.9 eV, and can pull its centre too, which comes out at −3.79 eV, so neither is given as a value.", "Part of In 5p lies far down, among the s bands, which pull its lower mark down to −14.2 eV, and can pull its centre too, which comes out at −6.66 eV, so neither is given as a value.", "The remaining notes are on the crystal's structure and ground state.", "Learned potentials relaxed some other structures of this formula and put them higher, and DFT didn't calculate them, so one may still be lower."]}, "run_times": {"this_property": ["Our DFT code, r²SCAN+rVV10 single point with density of states (8 atoms, 100 k-points, 900-point k-mesh for the density of states): 70 s on 16 vCPUs (Intel Xeon)."]}}